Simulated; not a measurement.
{"formula": "LaCuO2", "space_group": "R-3m", "property": "the electronic and static permittivities, Born charges and optical vibrations at Γ", "method": {"name": "the dielectric response, starting from the crystal as relaxed in r²SCAN0", "program": "our DFT code", "run_in": "r²SCAN0", "as_run": ["Our DFT code calculated the response to a field and the vibrations at Γ by perturbation theory in r²SCAN0, for the relaxed crystal."], "by_quantity": ["birefringence: r²SCAN0, of the electrons alone, at long wavelengths; in size", "refractive index: r²SCAN0, of the electrons alone, at long wavelengths"], "in_general": "Perturbation theory gives the electronic permittivity and, except in most magnets, the Born charges. Where it can't take the ground state's functional, another stands in. Harmonic vibrations give the ions' part. Against measurements, r²SCAN's electronic permittivity was typically 5% off (HSE06's 2%), at worst 31% high or 66% low, and the top frequency 3%. Across 120 crystals, r²SCAN's static permittivity was typically 4% off below 20, and 21% above. Our DFT code gives the electrons' response and force constants. A repeat uses VASP. Our own scripts take slopes where runs give only forces or Berry phases, impose symmetry and sum rules, find the modes, and apply Gonze and Lee's formulas."}, "notes": ["Our DFT code calculated the response to a field and the vibrations at Γ by perturbation theory in r²SCAN0, for the relaxed crystal."], "structure": {"cell": {"a": 3.832, "c": 16.955}, "sites": [["La", "3a", 0, 0, 0], ["Cu", "3b", 0, 0, 0.5], ["O", "6c", 0, 0, 0.3941]], "relaxed_in": "r²SCAN0", "starting_structure": "a measured one from the Crystallography Open Database"}, "values": {"electronic_permittivity": 3.88, "static_permittivity": 11.0, "refractive_index": 1.97, "birefringence": 0.138, "lowest_optical_vibration_at_Γ_in_cm⁻¹": 119, "highest_vibration_at_Γ_without_the_longitudinal_shift_in_cm⁻¹": 661, "highest_vibration_at_Γ_with_the_longitudinal_shift_in_cm⁻¹": 719}, "notes_on_the_results": {"notes": ["Electronic permittivity ε∞, with the ions held: 4.06 in the plane of a and b and 3.52 along c, with a mean of 3.88. Well below the gap and above the vibrations, the mean gives a refractive index of 1.970, and the birefringence is 0.138, with the lower index for a field along c.", "Born charges in e, as means over directions: La +4.06 (principal values +3.16, +4.52 and +4.52), Cu +0.32 (principal values −0.21, −0.21 and +1.37), O −2.19.", "Static permittivity, with the ions free and the cell held: 13.1 in the plane of a and b and 6.82 along c, with a mean of 11.0. Of the 7.14 that the ions add to the mean, 3.55 comes from the vibration at 289 cm⁻¹ (kinetic energy 86% O), 2.49 from that at 119 cm⁻¹ (67% Cu and 33% La) and 0.75 from that at 207 cm⁻¹ (44% Cu, 41% La and 16% O). The polar vibrations' mean frequency, weighted by what each adds and taken over inverse squares, is 174 cm⁻¹.", "Optical vibrations at Γ, without the longitudinal shift, in cm⁻¹: 119* (×2), 207*, 289* (×2), 314 (×2), 627*, 661. Those marked * are infrared-active. The lowest one's kinetic energy is 67% Cu and 33% La, and the highest one's 100% O. With the field that a long polar wave brings, the highest frequency in any direction is 719 cm⁻¹, and that vibration's kinetic energy is 78% O and 21% Cu."]}, "run_times": {"this_calculation": ["Our DFT code, r²SCAN0 DFPT Γ-point phonons with their ground state (4 atoms, 196 k-points): 2.5 min on 16 vCPUs (AMD EPYC).", "Our DFT code, r²SCAN0 single point (4 atoms, 108 k-points): 19 s on 16 vCPUs (Intel Xeon).", "Our DFT code, r²SCAN0 DFPT permittivity and Born charges with their ground state (4 atoms, 108 k-points): 56 s on 16 vCPUs (AMD EPYC).", "Together these used 59 vCPU-minutes."]}}